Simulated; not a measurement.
{"formula": "SrGd2O4", "space_group": "Fd-3m", "property": "dielectric response", "method": {"name": "r²SCAN finite displacements for the vibrations and the Born charges, by forces and Berry phases, and HSE06 perturbation theory for the electronic permittivity, at 0 K, in its magnetic order and averaged over that order's domains", "program": "dft", "known_error": "In our tests of this method on magnetic insulators in which HSE06 gave a value, most of them with a U, the electronic permittivity was typically 5% from the measured one (12 crystals, whose mean errors reached 10%), and the static one typically 7% (15, many measured at room temperature, whose mean errors reached 21%)."}, "notes": ["Perturbation theory here doesn't take r²SCAN with spin, so the electronic permittivity is HSE06's, on the same structure.", "The indices and the reflectance, at normal incidence, hold well below the gap and above the vibrations, and the polarisability is by Clausius and Mossotti's relation.", "Tensors have x along a and y in the plane of a and b, and a Born tensor is that of the atom at its site's listed position, with a row for each direction of the field.", "The listed frequencies are harmonic, at Γ and transverse, with each degenerate set given once. Stability away from Γ wasn't calculated.", "The remaining notes are on the crystal's structure and ground state.", "The gap in r²SCAN is typically 20 to 30% too narrow, by our tests.", "r²SCAN can choose the wrong magnetic order, or give one to a crystal that really has none."], "structure": {"origin_choice": 2, "cell": {"a": 9.913}, "sites": [["Sr", "8a", 0.125, 0.125, 0.125], ["Gd", "16d", 0.5, 0.5, 0.5], ["O", "32e", 0.2661, 0.2661, 0.2661]], "relaxed_in": "r²SCAN", "starting_structure": "a guess, made by putting other elements into a known structure and scaling its cell"}, "values": {"static_permittivity": 14.9, "electronic_permittivity": 3.42, "ionic_permittivity": 11.5, "refractive_index": 1.85, "principal_refractive_indices": [1.85, 1.85, 1.85], "birefringence": 0.0, "reflectance_below_the_gap": 0.089, "electronic_polarisability_Å3_per_formula_unit": 13.0, "static_permittivity_tensor": [[14.9, 0, 0], [0, 14.9, 0], [0, 0, 14.9]], "electronic_permittivity_tensor": [[3.42, 0, 0], [0, 3.42, 0], [0, 0, 3.42]], "born_charges_e": [{"site": "Sr", "mean": 2.5}, {"site": "Gd", "mean": 3.69, "tensor": [[3.69, 0.69, 0.69], [0.69, 3.69, 0.69], [0.69, 0.69, 3.69]]}, {"site": "O", "mean": -2.47, "tensor": [[-2.47, 0.07, 0.07], [0.07, -2.47, 0.07], [0.07, 0.07, -2.47]]}], "infrared_active_frequencies_cm-1": [119, 198, 243, 382], "permittivity_that_each_adds": [0.03, 3.0, 7.26, 1.19], "other_optical_frequencies_cm-1": [73, 135, 140, 248, 263, 316, 335, 359, 385, 472, 495, 544], "highest_polar_longitudinal_frequency_cm-1": 544}, "ground_state": {"method": "r²SCAN", "program": "dft", "energy_above_hull_meV_per_atom": 26, "magnetic_order": "antiferromagnetic"}, "notes_on_the_results": {"notes": ["Of the 11.5 that the ions add to the mean permittivity, 7.26 comes from the vibration at 243 cm⁻¹ (kinetic energy 80% O and 19% Gd), 3.00 from that at 198 cm⁻¹ (64% Gd and 27% Sr) and 1.19 from that at 382 cm⁻¹ (92% O). The polar vibrations' mean frequency, weighted by what each adds and taken over inverse squares, is 235 cm⁻¹.", "The lowest optical vibration's kinetic energy is 96% Gd, and the highest one's 100% O.", "The structure's symmetry forbids piezoelectricity.", "For comparison, the crystal was relaxed again and calculated wholly in PBEsol. Its volume there is 2.3% smaller. That gives a mean electronic permittivity of 4.06 and a static one of 16.2, with the lowest vibration at 72 cm⁻¹. That relaxation, and any run in PBEsol with phonons or Berry phases, count in this record's times, but not in its values.", "The remaining notes are on the crystal's structure and ground state.", "The crystal lies 26 meV per atom above another structure of this formula, a measured one (COD 1532402) in space group Pnma."]}, "run_times": {"this_property": ["r²SCAN finite-difference Γ-point phonons with their ground state (14 atoms, 4×4×4 k-mesh, spin-polarised): 8.6 min on 16 vCPUs (AMD EPYC).", "r²SCAN single point with Berry-phase polarisation, 5 runs (14 atoms, 4×4×4 k-mesh, spin-polarised): 71 s to 2.4 min each on 4 vCPUs (AMD EPYC), summing to 9.2 min.", "r²SCAN single point with Berry-phase polarisation, 4 runs (14 atoms, 4×4×4 k-mesh, spin-polarised): 57 to 80 s each on 16 vCPUs (AMD EPYC), summing to 4.6 min.", "HSE06 single point (14 atoms, 2×2×2 k-mesh, spin-polarised): 17 s on 16 vCPUs (AMD EPYC).", "HSE06 DFPT permittivity and Born charges with their ground state (14 atoms, 2×2×2 k-mesh, 4×4×4 k-mesh for the field's response in a reduced basis, 2×2×2 k-mesh for the exact exchange in that response, spin-polarised): 28 min on 16 vCPUs (AMD EPYC).", "PBEsol single point, 2 runs (14 atoms, spin-polarised): 16 s (4×4×4 k-mesh) and 23 s (192 k-points) on 4 vCPUs (AMD EPYC).", "PBEsol relaxation (14 atoms, 4×4×4 k-mesh, spin-polarised, 6 steps): 12 s on 16 vCPUs (AMD EPYC).", "PBEsol single point with band energies (14 atoms, 192 k-points, bands at 51 k-points, spin-polarised): 16 s on 16 vCPUs (AMD EPYC).", "PBEsol single point with band energies (14 atoms, 192 k-points, bands at 8 k-points, spin-polarised): 27 s on 4 vCPUs (AMD EPYC).", "PBEsol DFPT Γ-point phonons, permittivity and Born charges with their ground state (14 atoms, 75 k-points, spin-polarised): 7.0 min on 16 vCPUs (AMD EPYC).", "Together these used 14 vCPU-hours."]}}